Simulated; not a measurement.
{"formula": "Be0.375Zn0.625SiN2", "space_group": "Pna2_1", "property": "random alloy", "of": {"alloy": "Be1-xZnxSiN2", "x": 0.625}, "method": {"name": "r²SCAN on a special quasirandom cell of 128 atoms, at 0 K and without the entropy of mixing; the gap is HSE06's without spin–orbit coupling, self-consistent on one k-point, plus what a dense mesh adds in the end members, and with degenerate band edges averaged", "program": "The DFT code, and icet 4.0 for the arrangement", "known_error": "In our tests on crystals other than halides to which it gave 4 to 6 eV, HSE06 missed 14 measured band gaps by 0.4 eV on average, nearly always too narrow, and 28 edges of absorption by as much, either way; in 15 alloys, mostly of tetrahedral semiconductors, its bowing was 0.2 eV off on average."}, "notes": ["A point with no name holds a band edge of an end member, and in the alloy may lie on a valley's slope.", "The distances are means over each shared site's 4 nearest atoms.", "The formation energy is relative to hcp Be, hcp Zn, diamond Si and N₂ molecules.", "Coordinates of k are in the reciprocal axes of the conventional cell."], "structure": {"cell": {"a": 5.15, "b": 6.072, "c": 4.899}, "sites": [[{"Be": 0.375, "Zn": 0.625}, "4a", 0.0862, 0.1253, 0], ["Si", "4a", 0.0767, 0.6253, 0.0002], ["N", "4a", 0.1006, 0.1442, 0.3955], ["N", "4a", 0.0638, 0.6073, 0.3561]], "relaxed_in": "r²SCAN", "starting_structure": "one between the relaxed BeSiN2 and ZnSiN2, both begun in the structure of BeSiN2, which is a measured one from the Crystallography Open Database"}, "values": {"band_gap_eV": 5.68, "band_gap_with_spin_orbit_eV": 5.68, "gap_type": "indirect", "valence_top_at": "zone-boundary point k = (0, 0.5, 0.5)", "conduction_bottom_at": "Γ", "least_direct_gap_eV": 5.83, "gaps_to_the_conduction_edge_at_other_points_eV": {"near k = (0, 0.35, 0)": 6.49}, "bowing_at_this_x_eV": 1.67, "end_members_gaps_in_this_structure_eV": {"BeSiN2": 6.5, "ZnSiN2": 4.86}, "mixing_energy_meV_per_atom": 41.3, "interaction_parameter_eV_per_shared_site": 0.705, "formation_energy_eV_per_atom": -1.087, "density_g_per_cm3": 4.35, "volume_Å3_per_atom": 9.57, "volume_above_vegards_law_percent": 0.6, "mean_nearest_neighbour_distances_Å": {"Be–N": 1.84, "Zn–N": 2.01}}, "ground_state": {"method": "r²SCAN", "program": "dft", "energy_above_hull_meV_per_atom": 41}, "notes_on_the_results": {"notes": ["The bowing is of the gap from zone-boundary point k = (0, 0.5, 0.5) to Γ, which is 8.11 eV in BeSiN2 and 4.86 in ZnSiN2.", "The structure is the supercell's average, in BeSiN2's symmetry, and the atoms lie up to 0.19 Å from its sites. A learned potential took the relaxation's first steps, and DFT finished it."]}, "run_times": {"this_property": ["r²SCAN single point, 2 runs (16 atoms): 6 s (72 k-points, spin-polarised) and 8 s (300 k-points) on 4 vCPUs (AMD EPYC).", "r²SCAN relaxation (16 atoms, 72 k-points, 5 steps): 6 s on 4 vCPUs (AMD EPYC).", "r²SCAN single point with band energies, 3 runs (16 atoms, 72 k-points): from 4 s (bands at 7 k-points) to 9 s (bands at 95 k-points) on 4 vCPUs (AMD EPYC), summing to 19 s.", "The learned potential PET-MAD, first guess at the structure, which DFT may not use (16 atoms): 13 s on 4 vCPUs (AMD EPYC).", "r²SCAN single point, 5 runs (16 atoms): from 7 s (64 k-points) to 21 s (240 k-points) on 4 vCPUs (AMD EPYC), summing to 78 s.", "r²SCAN relaxation, 2 runs (16 atoms): 12 s (36 k-points, 6 steps) and 15 s (72 k-points, 4 steps) on 4 vCPUs (AMD EPYC).", "r²SCAN relaxation (128 atoms, 2×2×2 k-mesh, 4 steps): 44 s on 16 vCPUs (AMD EPYC).", "r²SCAN single point with band energies, 2 runs: 6 s (16 atoms, 72 k-points, bands at 93 k-points) and 25 s (128 atoms, 1 k-point, bands at 7 k-points) on 16 vCPUs (AMD EPYC).", "r²SCAN single point with band energies, 5 runs (16 atoms): from 6 s (8 k-points, bands at 7 k-points) to 13 s (72 k-points, bands at 17 k-points) on 4 vCPUs (AMD EPYC), summing to 47 s.", "The learned potential PET-MAD, relaxations of the shaken end members, with the choice of their supercell (128 atoms): 48 s on 4 vCPUs (AMD EPYC).", "HSE06 single point with band energies, 4 runs (16 atoms, bands at 7 k-points): from 11 s to 21 s (both of those: 8 k-points) on 16 vCPUs (AMD EPYC), summing to 61 s.", "icet and the learned potential PET-MAD, search for a special quasirandom structure, and its relaxation to start DFT from (128 atoms): 47 s on 4 vCPUs (Intel Xeon).", "r²SCAN+SOC single point with band energies, 2 runs (16 atoms, 8 k-points, bands at 7 k-points): 11 to 13 s each on 4 vCPUs (AMD EPYC).", "HSE06 single point with unfolded bands (128 atoms, 1 k-point, bands at 6 k-points): 13 min on 16 vCPUs (AMD EPYC).", "Together these used 4.5 vCPU-hours.", "Its runs, timed or not, include those on its pure end members."]}}